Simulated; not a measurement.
{"formula": "Sr3Fe2WO9", "space_group": "C2/m", "property": "band gap and magnetic moments under pressure", "method": {"name": "r²SCAN+U (U = 2.5 eV on Fe and 3 eV on W), from cells of slightly less and more volume with the shape and atoms relaxed, at 0 K", "program": "dft", "known_error": "In our tests of r²SCAN on nine mostly stiff crystals without moments, the gap's dE/d ln V was on average 1.0 eV from the measured one and its dE/dP 7 meV per GPa, though a soft crystal's error per GPa can be many times that, and those tests say nothing of a magnet's slopes."}, "notes": ["The slopes leave out spin–orbit coupling, which can change them.", "The remaining notes are on the crystal's structure and ground state.", "In our tests on oxides, the gap in r²SCAN with a U missed measured ones by 0.5 eV on average, and was about as often too wide as too narrow.", "r²SCAN+U can choose the wrong magnetic order, or give one to a crystal that really has none."], "caution": "Some of these results are doubtful; see the notes after them.", "structure": {"cell": {"a": 17.591, "b": 7.945, "c": 5.555, "beta": 108.25}, "sites": [["Sr", "4g", 0, 0.233, 0], ["Sr", "8j", 0.159, 0.2408, 0.657], ["Fe", "2c", 0, 0, 0.5], ["Fe", "2d", 0, 0.5, 0.5], ["Fe", "4i", 0.1641, 0, 0.164], ["W", "4i", 0.3326, 0, 0.8348], ["O", "4h", 0, 0.2555, 0.5], ["O", "4i", 0.0778, 0, 0.3056], ["O", "4i", 0.0936, 0, 0.8237], ["O", "4i", 0.2419, 0, 0.5362], ["O", "4i", 0.2661, 0, 0.0486], ["O", "4i", 0.4014, 0, 0.6253], ["O", "4i", 0.4257, 0, 0.1282], ["O", "8j", 0.1694, 0.2585, 0.169]], "relaxed_in": "r²SCAN+U (U = 2.5 eV on Fe and 3 eV on W)", "starting_structure": "a guess, made by putting other elements into another crystal's structure, and relaxing or resizing it with learned potentials"}, "values": {"gap_slope_with_pressure_meV_per_GPa": null, "gap_slope_with_log_volume_eV": null, "least_direct_gap_slope_with_log_volume_eV": null, "log_moment_slope_with_log_volume": 0.08, "hydrostatic_bulk_modulus_GPa": 161}, "ground_state": {"method": "r²SCAN+U", "program": "dft", "energy_above_hull_meV_per_atom": 0, "band_gap_eV": 1.97, "band_gap_with_spin_orbit_eV": 1.95, "magnetic_order": "antiferromagnetic"}, "notes_on_the_results": {"notes": ["With 2% less and more volume (steps of 0.02 in ln V), and the shape and atoms relaxed, in the same magnetic order, the pressure changes by +3.36 and −3.06 GPa, which is a bulk modulus of 161 GPa. Each 1% of volume changes a by 0.37%, b by 0.26% and c by 0.36%, and the angles too.", "The r²SCAN+U gap changes by −45 meV when squeezed and by +31 meV when stretched. Those make no single slope. The squeezed side alone gives a dE/d ln V of 2.25 eV and the stretched side 1.54, and neither counts as a result.", "The least direct gap changes by −45 meV when squeezed and by +31 meV when stretched. Those make no single slope. The squeezed side alone gives a dE/d ln V of 2.25 eV and the stretched side 1.54, and neither counts as a result.", "The integral of the spin density's size, which is 0.62 μB per atom, changes by −0.16% when squeezed and by +0.15% when stretched, so d ln m/d ln V is 0.08.", "Its elastic constants didn't settle whether the structure is mechanically stable, and these results are for it with its symmetry kept."]}, "run_times": {"this_property": ["r²SCAN+U relaxation in a fixed cell, 7 runs (60 atoms, 60 k-points, spin-polarised): from 59 s (2 steps) to 3.9 min (5 steps) on 16 vCPUs, summing to 15 min.", "r²SCAN+U single point with band energies, 3 runs (60 atoms, 60 k-points, bands at 25 k-points, spin-polarised): 68 to 73 s each on 16 vCPUs, summing to 3.5 min.", "Together these used 5.0 vCPU-hours."]}}